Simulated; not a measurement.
{"formula": "YRh4Zn8", "space_group": "I4/mmm", "property": "optical response and colour of a metal", "method": {"name": "r²SCAN", "program": "dft", "known_error": "In our tests on 21 metals, its reflectance near 633 nm missed the measured one by 4 percentage points in the median, but by 19 to 28 in copper, TiN and AuAl₂, and in an earlier test by 38 in VN."}, "notes": ["The spectrum is that of independent particles, without local fields or spin–orbit coupling. The free electrons' damping isn't calculated, but taken as 0.1 eV. The transitions between bands are smeared by 0.1 eV, and their lifetimes, which would smooth peaks and dips, are left out.", "A reflectance is a flat surface's at normal incidence, and the colour is that of its mirror reflection in daylight. They and ε are means over polarisations. The film is free-standing and has that mean ε, and the sunlight is AM1.5G. The sphere is far smaller than the wavelength, and a value for a range is a mean over photon energy.", "The lowest plasmon is taken as the first energy at which ε₁ rises through zero with an ε₂ under 2, or under 5 if that zero is sharp. The strongest peak of energy loss can lie far higher. Over 8 eV ε₁ often grazes zero, so the plasmon can be many eV wide, and another zero could have counted. Its energy hasn't been tested against measurement."], "structure": {"cell": {"a": 8.44, "c": 5.586}, "sites": [["Y", "2a", 0, 0, 0], ["Rh", "8f", 0.25, 0.25, 0.25], ["Zn", "8i", 0.3395, 0, 0], ["Zn", "8j", 0.2752, 0.5, 0]], "relaxed_in": "r²SCAN", "starting_structure": "a guess, made by putting other elements into a known structure and scaling its cell"}, "values": {"unscreened_plasma_energy_of_free_electrons_eV": 4.66, "least_unscreened_plasma_energy_over_polarisations_eV": 3.24, "polarisation_of_plasmon_and_onset": "across c", "lowest_plasmon_eV": 13.39, "interband_onset_eV": null, "reflectance_percent": {"450 nm": 48, "550 nm": 47, "633 nm": 51, "650 nm": 53}, "permittivity_at_633_nm": {"ε1": -2.9, "ε2": 11}, "interband_ε2": {"0.5 eV": 122, "0.75 eV": 45, "1 eV": 28, "1.25 eV": 17, "1.5 eV": 12, "2 eV": 10, "3 eV": 11, "5 eV": 6.4}, "plasmonic_quality_−ε1/ε2_at_633_nm": 0.27, "colour_CIELAB": {"L*": 74, "a*": 2, "b*": -1, "C*": 2}, "sunlight_absorbed_by_an_opaque_piece_percent": 37, "daylight_through_a_10_nm_film_percent": 35, "width_of_hyperbolic_range_eV": 0.0, "absorption_of_a_small_sphere_in_water_um2_per_um3": {"400 to 700 nm": 21, "700 to 1350 nm": 5.5}, "mean_interband_ε2_from_800_to_2500_nm": 36}, "ground_state": {"method": "r²SCAN", "program": "dft", "energy_above_hull_meV_per_atom": 31, "magnetic_order": "none"}, "notes_on_the_results": {"notes": ["The free electrons' plasma energy is 4.66 eV (5.2 across c and 3.2 along c). The plasmon is given for light polarised across c, where the crystal conducts best. With the transitions between bands, the lowest plasmon lies at 13.39 eV, where that polarisation's ε₁ rises through zero and ε₂, with the free electrons' part, is 1.3.", "Up to 8 eV, the mean ε₂ of the transitions between bands has a local peak of 12 at 2.6 eV. For light polarised across c, the ε₂ of the transitions between bands is already over 1 at 0.3 eV, the lowest energy that is looked at, so no onset is given. A clear window, in which it stays under 1 just above the plasmon, is looked for only where the plasmon lies under 5 eV.", "At 633 nm, by axis, ε is −4.8 + 9.8i across c and 1.0 + 12i along c. Depending on the polarisation, it reflects 55% across c and 43% along c, a contrast of 11 points by the unrounded values.", "The absorption of a small sphere of it in water has no strong, clear peak between 0.5 and 5 eV, but rises to 73 μm² per μm³ by 5 eV. The sphere's plasmon needs ε₁ near −3.5 and a small ε₂.", "From 1.87 eV to 3.84 eV, ε₁ is negative for one polarisation and positive for another, and that is the widest of several such stretches. But to count as hyperbolic it has to be larger in size than ε₂ in both, and no such range is 0.05 eV wide. Within that stretch it comes nearest at 3.04 eV, where ε is −3.3 + 10i across c and 3.7 + 12i along c."]}, "run_times": {"this_property": ["r²SCAN single point with independent-particle optics (13 atoms, 320 k-points, 80-point k-mesh for the optics, 176 bands, k·p interpolation between the k-points): 2.5 min on 4 vCPUs (Intel Xeon)."]}}